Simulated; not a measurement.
{"formula": "BaLaMgRuO6", "space_group": "I-4", "property": "magnetocrystalline anisotropy and orbital moments", "method": {"name": "r²SCAN with spin–orbit coupling, in the projected form, by second variation", "program": "dft", "known_error": "On insulators with first-row d³ or high-spin d⁵ ions in our tests, it missed the measured anisotropy by up to 0.35 meV per magnetic atom. On eight of those in the DFT code, second variation missed by up to 0.13 meV, which was half of that crystal's measured value, and gave the wrong sign for one with a tiny anisotropy. r²SCAN has no unique form for spins that can tilt. On 60 random magnets with small cells, in the DFT code but with older PAW data and coarser k-meshes, the spin–orbit part in its multicollinear form, which we trust less, differed from the projected form's by a median of 21%, and had the other sign for 6. In the projected form, second variation came within 10% of self-consistent runs for 56 of the 58 of those that had both."}, "notes": ["These values belong to the calculated collinear order, which may well not be the real one, and another order would have others.", "With 4d and 5d ions we have set three insulators against measurements, whose sizes are uncertain by a factor of two or three. For SrRu₂O₆ and NaOsO₃ r²SCAN gave the measured easy axis, but a smaller size, by up to about five times, or fifteen with canting left out. For (NH₄)₂ReF₆, with rubidium standing in for its ammonium, it gave about twice the size that a powder's susceptibility suggests, and the other sign.", "The anisotropy is for 0 K, and includes the dipolar energy. We haven't tested the orbital moments against measurements.", "An element's sites are numbered as they come in the structure.", "The remaining notes are on the crystal's structure and ground state.", "r²SCAN can choose the wrong magnetic order, or give one to a crystal that really has none."], "caution": "Some of these results are doubtful; see the notes after them.", "structure": {"cell": {"a": 5.605, "c": 8.063}, "sites": [["Ba", "2a", 0, 0, 0], ["La", "2b", 0, 0, 0.5], ["Mg", "2c", 0, 0.5, 0.25], ["Ru", "2d", 0, 0.5, 0.75], ["O", "4f", 0, 0.5, 0.5074], ["O", "8g", 0.2007, 0.215, 0.7346]], "relaxed_in": "r²SCAN", "starting_structure": "a calculated one from the Materials Project"}, "values": {"anisotropy_constant_MJ_per_m3": 0.1, "anisotropy_energy_meV_per_magnetic_atom": 0.08, "easy_axis": "[−0.82 1 0]", "hard_axis": "c", "direction_is_clear_of_the_known_error": false, "orbital_moments_μB": {"spins along [−0.82 1 0]": {"Ru": -0.013, "O1": 0.007, "O2": 0.002}, "spins along [1 0.82 0]": {"Ru": -0.012, "O1": 0.007, "O2": 0.002}}}, "ground_state": {"method": "r²SCAN", "program": "dft", "energy_above_hull_meV_per_atom": 14, "magnetic_order": "antiferromagnetic"}, "notes_on_the_results": {"notes": ["In the calculated order, spins are opposed in all of the Ru–Ru pairs at 5.60 Å and in half at 5.65 Å. The real crystal's pattern can be another.", "Spin–orbit coupling is added to the collinear state by second variation. In r²SCAN the spin moments within atomic spheres are Ru ±1.54, O1 ±0.13, O2 ±0.12 μB. Without spin–orbit coupling, and on a rough k-mesh, the gap is about 1.2 eV.", "The easiest direction comes out as [−0.82 1 0]. Spins along [1 0.82 0] cost 0.080 meV per magnetic atom more, and along c, the hardest, 0.118. The barrier between the first two is K = 0.102 MJ/m³. In our tests on insulators semilocal functionals have missed by as much as this K, so which direction is easiest is in some doubt. The order has less symmetry than the crystal, and this is for the domain whose spins are reversed by the shortest step along [1 −1 1] and kept by that along [111].", "In meV per magnetic atom, the energy along [1 0.82 0] less that along [−0.82 1 0] is made of +0.092 from spin–orbit coupling in second variation and −0.012 from the dipolar fields between the atoms (without a sample's shape). Half the change in each element's spin–orbit energy is Ba +0.002, La −0.004, Mg +0.000, Ru +0.088, O +0.004. That splits what two elements cause together equally between them, and would add up to the first part if second order were exact.", "Orbital moments are means over a site's atoms, projected on orthogonalised (Löwdin) atomic orbitals, in second variation, and positive where parallel to the atom's spin.", "The dipolar part is summed over the spin density of the run without spin–orbit coupling. It leaves out each atom's field on itself, taking an atom to be all the points that lie nearest to it.", "In its projected form, r²SCAN sees the spin density only along the direction that is being tested, so a tilt of the spins away from that direction has no exchange field.", "The finest k-mesh has 256 points, with a smearing of 0.05 eV. The directions are compared by their free energies at that smearing. The PAW data and the cutoff, of 594 eV, are the defaults of the DFT code.", "The remaining notes are on the crystal's structure and ground state.", "Without a U, the gap in r²SCAN of a compound with moments on an open d shell can be several times too narrow.", "The ground state leaves out spin–orbit coupling, which is strong on Ru, and can change or remove the moments, and with them the order and any gap."]}, "run_times": {"this_property": ["r²SCAN single point (20 atoms, 32 k-points, spin-polarised): 27 s on 4 vCPUs (Intel Xeon).", "NumPy and SciPy, dipolar sum over the spin density: 12 s on 4 vCPUs (Intel Xeon).", "r²SCAN single point with force-theorem magnetic anisotropy, continued from the converged state, 2 runs (20 atoms, 32 k-points, spin-polarised): 98 s and 6.2 min (256-point k-mesh for the non-self-consistent bands) on 4 vCPUs (Intel Xeon).", "Together these used 34 vCPU-minutes."]}}